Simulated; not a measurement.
{"film": "amorphous In₂O₃", "defect": "one added H", "method": "Plane-wave PAW DFT in VASP 6.6.1, with the potentials In_d, Ga_d_GW, Zn, O and H, at 450 eV, in a periodic amorphous cell of about 72 metal atoms, made self-consistent at the one k-point (¼, ¼, ¼). Each run begins with a rough one in PBEsol, which in a charged cell gives a BRMIX warning, as it starts from neutral atoms. Every run is a single point at a structure that r²SCAN relaxed in our DFT code, in a cell that a learned potential had quenched. A defect's structure is a minimum from a search about one site. It needn't be the lowest there, nor its charge the stable one. The cell has one defect for about 100 O, and a uniform background cancels any charge. Its O are matched to the perfect film's by the least movement, which also names any vacant site, and a distance from the defect is from the nearest of that site and its H. r²SCAN and LAK are meta-GGAs, and HSE06 is a screened hybrid. A quadrupole coupling, as NMR sees it, is C_Q = eQV_zz/h, where V_zz is the largest principal value in size of the electric field gradient at the nucleus, with the atoms at rest and no spin. η is that tensor's asymmetry, from 0 to 1, and near 1 the sign of C_Q means little. Q is 2.85783 for ²H, −25.58 for ¹⁷O, 772 for ¹¹⁵In, 107 for ⁷¹Ga and 122 for ⁶⁷Zn, in mb (Pyykkö, Mol. Phys. 116, 1328, 2018), the last good to 8%. The cores are frozen, so their polarisation is left out. The atoms described are any H, any hydroxyl's O, the nearest metal to any H on metal and, where electrons are trapped, the nearby metal or pair of metals whose spheres gain most s electrons in r²SCAN. Beside an H, those must also match the metals that hold the electrons in our DFT code. If that leaves no O or no metal, the most changed one is added, which is that within 4 Å whose 1s level the defect moves most, up or down. In, Ga and Zn count as bonded to O within 2.65, 2.35 and 2.5 Å, and to H within 2.45, 2.2 and 2.25, and H to O within 1.3.", "film's_making": "The film is modelled by 7 cubic, periodic and stoichiometric cells of 180 atoms, with no surface and no hydrogen of their own. A learned potential cooled each from a melt, at 30 K/ps from 1,900 to 700 K, at no pressure. Most compositions were cooled more slowly, but those like this one then tend to crystallise. 5 more of this film's cells were dropped for beginning to crystallise. r²SCAN relaxed the cells to zero pressure, though a cube keeps a shear stress of about 1 GPa, and aged them: it put a vacancy (neutral, and +2) or a proton at each O, or a hydride beside each metal atom, relaxed, undid that and relaxed again, and kept any form that was over 0.04 eV lower with no O–O or metal–metal bond. A wider search can still find lower ones. A sputtered or ALD film isn't made so, and its structure may differ.", "known_errors": "Against PySCF's r²SCAN with all electrons in 11 small molecules, the gradients at In, Ga and Zn were on average 10 to 12% too small with the usual potentials, and 2 to 4% with semicore ones, which free the next s and p shells. With either they were about 4% too small at O, and 3% too large at H. In four cells of amorphous InGaZnO₄, semicore potentials raised In's by 10%, Ga's by 9% and Zn's by 4%. No value here is corrected for that. In five defects' cells with the usual potentials, a cutoff of 600 eV or four k-points moved an element's in r²SCAN by under 1% on average. No larger cell was tried, and no second code has repeated a film.", "lab_check": "Against seven measured couplings of Zn, Ga and O in crystalline oxides and hydroxides, r²SCAN's median miss was 20%, which misses our bar of 15%, LAK's 20% and HSE06's 18%. r²SCAN's were 20 to 26% too small at three Ga, 43% at the one Zn, and up to 17% too large at three O. With semicore potentials, which we tried afterwards, its median miss was 18%. We found none at In or H, or in a film.", "series": "Quadrupole couplings: added H atoms in amorphous In₂O₃", "cell": {"name": "cell 3, site 75", "atoms_with_no_defect": "In72 O108", "side_Å": 13.46, "film's_density_g/cm³": 6.77}, "charge": "−1", "hydrogen_is": "H on metal", "atoms_within_4_Å_of_the_defect_or_described_below,_by_their_numbers_in_this_cell,_xyz_in_Å": "H 180: 0.00 0.00 0.00; In 34: 0.94 -0.89 -1.15; In 0: 0.59 0.89 1.69; O 98: -1.34 1.65 0.93; O 116: -2.29 -1.39 0.63; O 84: -0.82 -0.39 2.74; O 127: 1.94 2.15 0.50; O 75: 0.23 -2.89 -0.60; O 174: -0.65 -1.31 -2.61; In 50: -2.30 -1.40 -1.39; In 57: -1.96 2.07 -1.12; In 11: -0.83 -2.58 1.49; O 109: 2.06 -0.45 2.38; O 164: 2.80 -1.56 -0.39; O 158: -0.10 2.78 -1.72; O 132: 2.11 0.10 -2.58; In 59: -2.77 0.29 1.99; O 89: -3.09 0.46 -1.75; O 149: 1.12 -3.22 1.89", "about_this_form": ["This form came from a search for H on metal, which usually isn't the lowest at this charge: in r²SCAN a hydroxyl beside a metal–metal bond is often lower.", "The film doesn't go back once this defect is undone, so its changes include a lasting rearrangement."], "nuclei": [{"nucleus": "²H of atom 180", "is": "an H on metal", "neighbours_(and_how_many_O_each_metal_has)": "In at 1.73 Å (4 O), In at 2.00 Å (5 O); nearest O at 2.32 and 2.75 Å", "C_Q_MHz": {"r²SCAN": 0.07, "LAK": 0.073, "HSE06": 0.071}, "η": {"r²SCAN": 0.26, "LAK": 0.26, "HSE06": 0.27}}, {"nucleus": "¹⁷O of atom 98", "is": "the most changed O within 4 Å", "neighbours_(and_how_many_O_each_metal_has)": "In at 2.18 Å (5 O), In at 2.19 Å (5 O), In at 2.21 Å (5 O), In at 2.24 Å (6 O)", "from_the_defect_Å": 2.32, "in_the_perfect_film": "In at 2.08 Å (5 O), In at 2.15 Å (5 O), In at 2.22 Å (5 O)", "moved_from_there_Å": 1.75, "in_the_perfect_film_in_r²SCAN": {"C_Q_MHz": 5.42, "η": 0.47}, "C_Q_MHz": {"r²SCAN": -1.53, "LAK": -1.51, "HSE06": -1.56}, "η": {"r²SCAN": 0.73, "LAK": 0.79, "HSE06": 0.74}}, {"nucleus": "¹¹⁵In of atom 34", "is": "the nearest metal to an H on metal", "neighbours": "O at 2.09, 2.12, 2.20 and 2.20 Å; H at 1.73 Å; nearest metal In at 3.07 Å", "from_the_defect_Å": 1.73, "in_the_perfect_film": "O at 2.08, 2.09, 2.14, 2.20 and 2.23 Å; nearest metal In at 3.09 Å", "moved_from_there_Å": 0.2, "in_the_perfect_film_in_r²SCAN": {"C_Q_MHz": -147, "η": 0.68}, "C_Q_MHz": {"r²SCAN": -193, "LAK": -192, "HSE06": -200}, "η": {"r²SCAN": 0.06, "LAK": 0.06, "HSE06": 0.07}}], "other_atoms_within_4_Å": {"columns": "the atom (and its neighbours), its distance from the defect in Å, C_Q in MHz in the perfect film in r²SCAN, the same here in r²SCAN, LAK and HSE06, and η here in r²SCAN", "rows": ["In 0 (5 O and 1 H, was 5 O) 2.00 118 191 192 207 0.38", "O 116 (In3) 2.75 4.82 5.10 4.72 5.37 0.19", "O 84 (In4, was In3) 2.89 4.89 -2.00 -1.90 -2.12 0.92", "O 127 (In3) 2.94 5.64 5.62 5.21 5.93 0.47", "O 75 (In4) 2.96 -2.14 -2.12 -2.04 -2.15 0.66", "O 174 (In4) 3.00 -3.82 -4.09 -3.82 -4.28 0.69", "In 50 (4 O) 3.03 -207 -159 -159 -168 0.23", "In 57 (5 O) 3.07 -255 -224 -221 -236 0.93", "In 11 (6 O, was 5 O) 3.10 314 348 345 367 0.69", "O 109 (In3) 3.18 5.84 5.93 5.53 6.27 0.83", "O 164 (In4) 3.23 1.64 1.90 1.74 2.04 0.62", "O 158 (In3) 3.27 3.60 3.75 3.36 4.02 0.47", "O 132 (In4) 3.33 -3.68 -3.57 -3.32 -3.78 0.63", "In 59 (6 O, was 5 O) 3.42 -223 215 213 225 0.63", "O 89 (In3) 3.58 5.06 5.25 4.83 5.54 0.74", "O 149 (In3) 3.90 4.79 4.99 4.65 5.28 0.35"]}, "run_times": ["r²SCAN ground state, with core levels and field gradients, in VASP, 2 runs (180 to 181 atoms): 427 to 461 s each on 16 vCPUs (AMD EPYC, Intel Xeon).", "LAK ground state, with core levels and field gradients, in VASP (181 atoms): 783 s on 16 vCPUs (AMD EPYC).", "HSE06 ground state, with core levels and field gradients, in VASP (181 atoms): 1,911 s on 16 vCPUs (Intel Xeon)."]}